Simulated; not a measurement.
{"fragment": "SiH3Cl", "formula": "SiH3Cl", "face": "TaSi₂(10-12)", "about": "Part of a network of reactions for the thermal atomic layer deposition of TaSi2 on itself. The slab was cut from the crystal at rev-vdW-DF2's lattice (a = 4.800, c = 6.586 Å), and is 7.6 Å thick, with its lowest 52% of atoms held and Si outermost. In rev-vdW-DF2 it had the lowest surface energy of 24 endings of 6 low-index faces that aren't polar, each in its smallest cell, at chemical potentials midway between those of the film's equilibria with its two neighbouring solids. In rev-vdW-DF2's tests of this slab with Cl, CO and an adatom, a finer k-mesh than the energies' moved an energy of adsorption by up to 0.009 eV (0.6%), a wider cell (where the site was the same) by 0.01 eV (0.7%), and more held layers by 0.06 eV (3.8%), where the percentages are of those energies' mean size.", "method": "Plane-wave PAW DFT. rev-vdW-DF2 made the structures and vibrations, from starts that learned potentials proposed, and r²SCAN+rVV10, optB88-vdW and RPBE are single points on those structures. optB88-vdW is close kin to rev-vdW-DF2, so their agreement shows little, and RPBE has no dispersion, so it binds large fragments too weakly. A star marks what is adsorbed. Each fragment is alone in its cell on a clean face, where a film that grows is crowded and rough. Energies are electronic, with no zero-point energy unless they say so. The slab is Ta27Si60, with its lowest 45 atoms held, in a cell of 1.53 nm² by 22.5 Å, with a dipole correction. Its k-mesh is 2×2 shifted for structures and 3×3 shifted for energies, which are extrapolated from a Gaussian smearing of 0.2 eV. Each energy had a search for lower electronic states. rev-vdW-DF2's also tested for a magnet, and the other methods have spin only where it found one. Free molecules and solids were relaxed in rev-vdW-DF2 too, in cells and meshes of their own, and each method has one cutoff for them and the slab. Atoms count as bonded within 1.22 times the sum of their covalent radii plus 0.1 Å, and hollows of different stacking aren't told apart. Wavenumbers are with the slab held still, so by the reduced mass the stretch of a bond to one of its atoms is too low, by up to about half where that atom is much the lighter.", "search": "The learned potential PET-MAD relaxed 40 starts, which were made by bringing the free molecule down onto the face, and as that could put its centre on the slab, 24 more that were docked. It then tried 16 changes to the lowest. Another learned potential relaxed 96 more starts. DFT relaxed 3 of the proposed structures.", "known_errors": ["Against 9 binding energies of H, O and small molecules on Ru, Rh and Ir, derived from measurements, the mean absolute error was 0.33 eV (29% of the mean size) in rev-vdW-DF2, 0.49 (43%) in r²SCAN+rVV10, 0.33 (29%) in optB88-vdW and 0.29 (25%) in RPBE. In rev-vdW-DF2, all of them were too strong. RPBE's error is mostly that of NH₃ and two alkanes, which it binds too weakly or not at all. In rev-vdW-DF2, 7 differences between them of over 0.2 eV (0.61 on average) were 25% off, and 100% had the right sign. So rev-vdW-DF2 missed our pass mark (0.2 eV and 25%, with differences under 50% off and 85% right in sign). Trends between faces are barely tested. No measured case had a halogen, a precursor or a large ligand, or was on Mo or a compound.", "A random 75 early fragments were searched again, about three times as hard and from another seed. In rev-vdW-DF2 that found a state over 0.1 eV lower (3% of a mean formation energy) in 6 of them, by at most 0.8 eV. The larger ones among them had had about 50 to 65 starts on PET-MAD, where later ones have 112."], "first_starts_that_became_something_else_on_PET-MAD": {"SiH2* + Cl* + H*": 6, "SiH2Cl* + H*": 1}, "adsorption_energy_eV": {"reaction": "SiH3Cl(g) → SiH3Cl*", "rev-vdW-DF2": -0.96, "r²SCAN+rVV10": -1.03, "optB88-vdW": -0.81, "RPBE": -0.19, "range": "0.84 eV, 112% of their mean size (0.22 eV without RPBE)", "signs": "agree"}, "formation_energy_eV": {"reaction": "SiH4(g) + HCl(g) → SiH3Cl* + H2(g)", "rev-vdW-DF2": -1.72, "r²SCAN+rVV10": -1.82, "optB88-vdW": -1.59, "RPBE": -0.87, "range": "0.95 eV, 63% of their mean size (0.23 eV without RPBE)", "signs": "agree"}, "desorption": {"about": "Whole, by detailed balance with an ideal gas, assuming that every collision sticks with no barrier, on 15 sites a nm². It may react sooner. The adsorbate's atoms vibrate harmonically on a rigid slab, with imaginary modes and those under 50 cm⁻¹ raised to that, which understates the entropy of what is loosely bound.", "°C": [200, 300, 400], "rev-vdW-DF2_zero_point_change_on_adsorbing_eV": -0.01, "free_energy_of_adsorption_at_10_Pa_eV": {"rev-vdW-DF2": [0.26, 0.51, 0.77], "r²SCAN+rVV10": [0.19, 0.44, 0.7], "optB88-vdW": [0.42, 0.67, 0.92]}, "log10_rate_constant_per_s": {"rev-vdW-DF2": [6.8, 8.5, 9.6], "r²SCAN+rVV10": [6.0, 7.9, 9.1], "optB88-vdW": [8.4, 9.9, 10.8], "range": [2.4, 2.0, 1.7]}, "unbound_at_this_structure_or_too_weakly_bound_for_a_rate_in": ["RPBE"]}, "in_rev-vdW-DF2": {"bonded": "Si to 1 Si and 2 Ta; H to 1 Ta (×2)", "bonds_to_the_slab_Å": {"Si1–Si(s)": [2.63], "Si1–Ta(s)": [2.7, 2.71], "H2–Ta(s)": [1.9], "H3–Ta(s)": [1.91]}, "own_bonds_Å": {"Si1–H2": 1.72, "Si1–H3": 1.68, "Si1–H4": 1.49, "Si1–Cl5": 2.12}, "bader_charge_e": -0.62, "bader_charges_e": {"Si1": 1.86, "H2": -0.54, "H3": -0.57, "H4": -0.62, "Cl5": -0.74}, "work_function_eV": {"clean": 4.94, "with_it": 4.99}, "d_band_centre_of_the_bonded_atoms_when_clean_eV": 0.62, "largest_move_of_a_slab_atom_Å": 0.17, "wavenumbers_cm-1": "62 75 151 189 250 448 491 545 694 755 1033 1218 1437 1470 2129", "poses_and_their_eV_above_it_on_the_structures_mesh": [["Si to 1 Si and 2 Ta; H to 1 Ta (×2)", 0.0], ["Si to 1 Si and 2 Ta; H to 1 Ta (×2)", 0.04], ["Si to 1 Si and 1 Ta; H to 1 Ta; Cl to 1 Ta", 0.36]], "structure_Å": "Si1 0.00 0.00 1.29; H2 -0.73 1.47 0.77; H3 0.98 -1.37 1.23; H4 0.84 0.64 2.35; Cl5 -1.61 -0.71 2.49; Ta(s) -0.36 1.24 -1.07; Ta(s) 0.98 -1.59 -0.67; Si(s) 2.10 0.86 -0.02"}, "run_times": ["a search for a fragment's poses with the learned potential PET-MAD (92 atoms): 499 s on 16 vCPUs (AMD EPYC).", "relaxations with a learned potential, and not DFT (92 atoms): 11 s on one shared H100.", "rev-vdW-DF2 relaxation of a slab, 4 runs (87 to 92 atoms): 36 to 182 s each on 16 vCPUs (AMD EPYC).", "rev-vdW-DF2 single point on a slab, with a search for lower electronic states, 3 runs (87 to 92 atoms): 24 to 343 s each on 16 vCPUs (AMD EPYC).", "r²SCAN+rVV10 single point on a slab, with a search for lower electronic states, 2 runs (87 to 92 atoms): 109 to 298 s each on 16 vCPUs (AMD EPYC).", "optB88-vdW single point on a slab, with a search for lower electronic states, 2 runs (87 to 92 atoms): 45 to 83 s each on 16 vCPUs (AMD EPYC).", "RPBE single point on a slab, with a search for lower electronic states, 2 runs (87 to 92 atoms): 39 to 73 s each on 16 vCPUs (AMD EPYC).", "rev-vdW-DF2 force constants of an adsorbate by finite differences in the DFT code (92 atoms): 690 s on 16 vCPUs (AMD EPYC)."]}